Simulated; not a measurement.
{"formula": "ScMnRhSi2", "space_group": "I-4m2", "property": "altermagnetism and spin splitting", "method": {"name": "r²SCAN", "program": "dft", "known_error": "Its classing of a given order agreed with a second analysis for all 137 antiferromagnets in our tests, so it is as sure as the calculated order and structure."}, "notes": ["These values belong to the calculated collinear order, which may well not be the real one, and another order would have others.", "In the calculated order, spins are opposed in half of the Mn–Mn pairs at 3.86 Å and in all at 5.46 Å. The real crystal's pattern can be another.", "The remaining notes are on the crystal's structure and ground state.", "r²SCAN can give a metal moments that are too large, or that the real one lacks, and can choose the wrong order."], "caution": "The crystal's structure or ground state is in some doubt; see the notes after the results.", "values": {"is_altermagnet": false, "largest_spin_moment_within_a_sphere_μB": 3.24}, "structure": {"cell": {"a": 3.862, "c": 10.32}, "sites": [["Sc", "2a", 0, 0, 0], ["Mn", "2c", 0, 0.5, 0.25], ["Rh", "2d", 0, 0.5, 0.75], ["Si", "4e", 0, 0, 0.3883]], "relaxed_in": "r²SCAN", "starting_structure": "a calculated one from the Open Quantum Materials Database"}, "ground_state": {"method": "r²SCAN", "program": "dft", "energy_above_hull_meV_per_atom": 5, "magnetic_order": "antiferromagnetic"}, "notes_on_the_results": {"notes": ["It isn't an altermagnet, since a translation takes one spin's atoms to the other's, which makes the two spins' bands the same at every k-point. None of the orders that were searched is one.", "The remaining notes are on the crystal's structure and ground state.", "In its magnetic order, a distortion strains the crystal by up to 0.2% and shifts atoms by up to 0.01 Å, which is averaged out in the structure that is given."]}}